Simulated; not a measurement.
{"formula": "W2MoS6", "space_group": "P3m1", "property": "electric field gradients and quadrupole couplings", "method": {"name": "r²SCAN+rVV10", "program": "dft", "known_error": "In our tests on 74 crystals, 83 quadrupole couplings of various elements lay typically 10% from the measured ones, and within 25% four times in five, though small ones can be far off."}, "notes": ["The gradients are for atoms at rest. Vzz is the tensor's principal value of largest size. A coupling is the size of eQVzz/h, for the isotope's tabulated quadrupole moment Q (Stone, IAEA, INDC(NDS)-0833, 2021). A site's number counts its element's sites in the structure's order.", "Spin–orbit coupling is left out, which can move the gradients at and beside W. In our tests it moved some heavy elements' by next to nothing, and Bi's in Bi₂Se₃ by over half.", "We haven't compared a gradient at W1 and W2 with measurement, so the known error doesn't cover it."], "caution": "The crystal's structure or ground state is in some doubt; see the notes after the results.", "structure": {"cell": {"a": 3.17, "c": 19.295}, "sites": [["W", "1a", 0, 0, 0], ["W", "1b", "1/3", "2/3", 0.3237], ["Mo", "1a", 0, 0, 0.6467], ["S", "1a", 0, 0, 0.2427], ["S", "1a", 0, 0, 0.4047], ["S", "1b", "1/3", "2/3", 0.081], ["S", "1b", "1/3", "2/3", 0.566], ["S", "1b", "1/3", "2/3", 0.7274], ["S", "1b", "1/3", "2/3", 0.919]], "relaxed_in": "r²SCAN+rVV10", "starting_structure": "a calculated one from the Alexandria database"}, "values": {"sites": {"W1": {"Vzz_1e21_V_per_m2": -17.5, "asymmetry": 0.0}, "W2": {"Vzz_1e21_V_per_m2": -17.7, "asymmetry": 0.0}, "Mo": {"Vzz_1e21_V_per_m2": -7.72, "asymmetry": 0.0, "isotope": "95Mo", "quadrupole_coupling_size_MHz": 4.11, "highest_NQR_line_MHz": 1.23}, "S1": {"Vzz_1e21_V_per_m2": -4.7, "asymmetry": 0.0, "Vzz_axis": "along c", "isotope": "33S", "quadrupole_coupling_size_MHz": 7.89, "highest_NQR_line_MHz": 3.94}, "S2": {"Vzz_1e21_V_per_m2": -4.67, "asymmetry": 0.0, "Vzz_axis": "along c", "isotope": "33S", "quadrupole_coupling_size_MHz": 7.85, "highest_NQR_line_MHz": 3.92}, "S3": {"Vzz_1e21_V_per_m2": -4.7, "asymmetry": 0.0, "Vzz_axis": "along c", "isotope": "33S", "quadrupole_coupling_size_MHz": 7.89, "highest_NQR_line_MHz": 3.94}, "S4": {"Vzz_1e21_V_per_m2": -5.51, "asymmetry": 0.0, "Vzz_axis": "along c", "isotope": "33S", "quadrupole_coupling_size_MHz": 9.24, "highest_NQR_line_MHz": 4.62}, "S5": {"Vzz_1e21_V_per_m2": -5.68, "asymmetry": 0.0, "Vzz_axis": "along c", "isotope": "33S", "quadrupole_coupling_size_MHz": 9.53, "highest_NQR_line_MHz": 4.77}, "S6": {"Vzz_1e21_V_per_m2": -4.84, "asymmetry": 0.0, "Vzz_axis": "along c", "isotope": "33S", "quadrupole_coupling_size_MHz": 8.12, "highest_NQR_line_MHz": 4.06}}}, "ground_state": {"method": "r²SCAN+rVV10", "program": "dft", "energy_above_hull_meV_per_atom": 8, "magnetic_order": "none"}, "notes_on_the_results": {"notes": ["By Löwdin's projections, S4's p orbital along the axis of Vzz holds 1.55 electrons, and the two across it 1.39 each on average; S5's p orbital along the axis of Vzz holds 1.56 electrons, and the two across it 1.38 each on average; S6's p orbital along the axis of Vzz holds 1.56 electrons, and the two across it 1.40 each on average. These counts move charge from anions to cations, so they compare only between sites with like neighbours, and to about 0.03 electron. In our tests an imbalance of under 0.2 electron followed the gradient poorly.", "The remaining notes are on the crystal's structure and ground state.", "At its size, the gap in r²SCAN+rVV10 is typically 20 to 40% too narrow, by our tests, and can be under half the real one."]}, "run_times": {"this_property": ["r²SCAN+rVV10 single point with electric field gradients (9 atoms, 288 k-points): 20 s on 4 vCPUs (AMD EPYC).", "r²SCAN+rVV10 single point (9 atoms, 288 k-points): 20 s on 4 vCPUs (AMD EPYC).", "Together these used 2.7 vCPU-minutes."]}}